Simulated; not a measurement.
{"formula": "Si(CN2)2", "space_group": "Pn-3m", "property": "refractive index and optical absorption", "method": {"name": "r²SCAN by independent particles, moved to HSE06's gap, without excitons, local fields, phonons or spin–orbit coupling", "program": "dft", "known_error": "In our tests on 54 crystals with direct gaps over 1.2 eV, it missed the refractive index measured below the gap by 3% on average, while Abbe numbers were about a quarter too high, and absorption near the edge was often only half the measured."}, "notes": ["Coordinates of k are in the reciprocal axes of the conventional cell.", "The remaining notes are on the crystal's structure and ground state.", "The gap in r²SCAN is typically 20 to 30% too narrow, by our tests."], "values": {"refractive_index_at_long_wavelengths": 1.61, "electronic_permittivity": 2.58, "refractive_index_at_589_nm": 1.64, "abbe_number": 24, "onset_of_direct_absorption_at_1_per_μm_eV": 5.62, "onset_above_band_gap_eV": 0.06, "onset_of_direct_absorption_at_10_per_μm_eV": 5.7, "direct_absorption_at_589_nm_per_μm": 0, "efficiency_of_an_ideal_solar_cell_0.5_μm_thick_by_direct_absorption_percent": 0.0}, "structure": {"origin_choice": 2, "cell": {"a": 6.641}, "sites": [["Si", "2a", 0.25, 0.25, 0.25], ["C", "4b", 0, 0, 0], ["N", "8e", 0.1043, 0.1043, 0.1043]], "relaxed_in": "r²SCAN", "starting_structure": "a calculated one from the Materials Project"}, "ground_state": {"method": "r²SCAN", "program": "dft", "energy_above_hull_meV_per_atom": 222, "magnetic_order": "none"}, "notes_on_the_results": {"notes": ["Every transition is moved up by 0.73 eV, which makes the least direct gap 5.57 eV, as in HSE06. That is also its band gap.", "The transition across r²SCAN's least direct gap, at a point near k = (0.27, 0.27, 0.27), is forbidden or nearly so: its Kane energy 2|p|²/m is under 0.01 eV. The first transition at that point whose mean Kane energy is 1 eV or more lies 0.63 eV higher.", "Up to 13 eV, the mean ε₂, smoothed, has a peak of 8.0 at 6.3 eV.", "The onsets share the error of HSE06's gap. In our tests on crystals other than halides to which it gave 4 to 6 eV, HSE06 missed 14 measured band gaps by 0.4 eV on average, nearly always too narrow, and 28 edges of absorption by as much, either way."]}, "run_times": {"this_property": ["HSE06 single point with band energies (14 atoms, 3×3×3 k-mesh, bands at 4 k-points): 28 s on 16 vCPUs (AMD EPYC).", "r²SCAN single point with independent-particle optics, 2 runs (14 atoms, 54 k-points): 8 s (1 k-point for the optics, 33 empty bands) and 49 s (56 empty bands) on 4 vCPUs (Intel Xeon).", "Together these used 11 vCPU-minutes."]}}